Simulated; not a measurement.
{"formula": "Y2CoZnC", "space_group": "P4/mmm", "property": "Bader charges", "method": {"name": "r²SCAN, with Bader's analysis of the density", "program": "our DFT code", "known_error": "In our tests on over 100 crystals, our DFT code's and VASP's mean charges of an element differed by 0.01 e in the median, and by about 0.3 e at most, in perchlorates, where our DFT code's match a calculation with all the electrons."}, "notes": ["A Bader charge is not an oxidation state: in a salt it's usually smaller, and in an alloy it also counts how the atoms share the space.", "Our own script averages the atoms' charges, and gives any maximum of the density on a bond between two like atoms of a non-metal or metalloid to those atoms.", "Electrons between the atoms, as in an electride, count as an atom's unless the density has a maximum there.", "The remaining notes are on the crystal's structure and ground state.", "r²SCAN puts the magnetic metals Cr, Fe and Co too low in energy beside many of their compounds, so one that has been made can seem unstable, most of all where that element is among its competing phases.", "r²SCAN can give a metal moments that are too large, or that the real one lacks, and can choose the wrong order."], "values": {"mean_charges_e": {"Y": 1.65, "Co": -0.29, "Zn": -1.31, "C": -1.69}, "mean_basin_volumes_Å3": {"Y": 15.9, "Co": 17.8, "Zn": 27.0, "C": 13.7}}, "structure": {"cell": {"a": 4.986, "c": 3.63}, "sites": [["Y", "2e", 0, 0.5, 0.5], ["Co", "1a", 0, 0, 0], ["Zn", "1c", 0.5, 0.5, 0], ["C", "1b", 0, 0, 0.5]], "relaxed_in": "r²SCAN", "starting_structure": "a calculated one from the Open Quantum Materials Database"}, "ground_state": {"method": "r²SCAN", "program": "our DFT code", "energy_above_hull_meV_per_atom": 3, "magnetic_order": "antiferromagnetic"}, "run_times": {"this_property": ["Our DFT code, r²SCAN single point with Bader charges (10 atoms, 490 k-points, spin-polarised): 19 s on 16 vCPUs (AMD EPYC)."]}}